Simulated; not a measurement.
{"formula": "VW3B4", "space_group": "Pmm2", "property": "electric field gradients and quadrupole couplings", "method": {"name": "r²SCAN", "program": "dft", "known_error": "In our tests on 74 crystals, 83 quadrupole couplings of various elements lay typically 10% from the measured ones, and within 25% four times in five, though small ones can be far off."}, "notes": ["The gradients are for atoms at rest. Vzz is the tensor's principal value of largest size. A coupling is the size of eQVzz/h, for the isotope's tabulated quadrupole moment Q (Stone, IAEA, INDC(NDS)-0833, 2021). A site's number counts its element's sites in the structure's order.", "Spin–orbit coupling is left out, which can move the gradients at and beside W. In our tests it moved some heavy elements' by next to nothing, and Bi's in Bi₂Se₃ by over half.", "We haven't compared a gradient at W1, W2 and W3 with measurement, so the known error doesn't cover it."], "caution": "Some of these results are doubtful; see the notes after them.", "values": {"sites": {"V": {"Vzz_1e21_V_per_m2": -1.02, "asymmetry": 0.4, "isotope": "51V", "quadrupole_coupling_size_MHz": 1.28, "highest_NQR_line_MHz": 0.27}, "W1": {"Vzz_1e21_V_per_m2": 3.6, "asymmetry": 0.61}, "W2": {"Vzz_1e21_V_per_m2": 4.19, "asymmetry": 0.28}, "W3": {"Vzz_1e21_V_per_m2": -7.72, "asymmetry": 0.68}, "B1": {"Vzz_1e21_V_per_m2": -0.24, "asymmetry": 0.43, "Vzz_axis": "along b", "isotope": "11B", "quadrupole_coupling_size_MHz": 0.24, "highest_NQR_line_MHz": 0.124}, "B2": {"Vzz_1e21_V_per_m2": -0.25, "asymmetry": 0.18, "Vzz_axis": "along b", "isotope": "11B", "quadrupole_coupling_size_MHz": 0.249, "highest_NQR_line_MHz": 0.125}, "B3": {"Vzz_1e21_V_per_m2": -0.32, "asymmetry": 0.35, "Vzz_axis": "along b", "isotope": "11B", "quadrupole_coupling_size_MHz": 0.313, "highest_NQR_line_MHz": 0.16}, "B4": {"Vzz_1e21_V_per_m2": 0.09, "asymmetry": 0.88, "Vzz_axis": "along a", "isotope": "11B", "quadrupole_coupling_size_MHz": 0.09, "highest_NQR_line_MHz": 0.051}}}, "structure": {"cell": {"a": 3.058, "b": 3.136, "c": 8.354}, "sites": [["V", "1a", 0, 0, 0], ["W", "1b", 0, 0.5, 0.4978], ["W", "1c", 0.5, 0, 0.2847], ["W", "1d", 0.5, 0.5, 0.7938], ["B", "1a", 0, 0, 0.7106], ["B", "1b", 0, 0.5, 0.1954], ["B", "1c", 0.5, 0, 0.5847], ["B", "1d", 0.5, 0.5, 0.0753]], "relaxed_in": "r²SCAN", "starting_structure": "a guess, made by putting other elements into another crystal's structure, and relaxing or resizing it with learned potentials"}, "ground_state": {"method": "r²SCAN", "program": "dft", "energy_above_hull_meV_per_atom": 7, "magnetic_order": "none"}, "notes_on_the_results": {"notes": ["By Löwdin's projections, B1's p orbital along the axis of Vzz holds 0.94 electrons, and the two across it 0.88 each on average; B2's p orbital along the axis of Vzz holds 0.95 electrons, and the two across it 0.88 each on average; B3's p orbital along the axis of Vzz holds 0.94 electrons, and the two across it 0.87 each on average. These counts move charge from anions to cations, so they compare only between sites with like neighbours, and to about 0.03 electron. In our tests an imbalance of under 0.2 electron followed the gradient poorly.", "At V, W1, W2 and W3, a coarser mesh of k-points may change the gradient by up to a quarter, or by 0.04 × 10²¹ V/m² where it is small.", "Where the asymmetry is near 1, Vzz's sign and axis say little."]}, "run_times": {"this_property": ["r²SCAN single point with electric field gradients, 2 runs (8 atoms): 17 s (2,250 k-points) and 24 s (4,788 k-points) on 16 vCPUs.", "r²SCAN single point (8 atoms, 1,056 k-points): 26 s on 4 vCPUs (AMD EPYC).", "Together these used 13 vCPU-minutes."]}}